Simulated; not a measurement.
{"series": "Sb in the voids of amorphous Ti–Si–N with 43 to 50% N", "what_changes": "the share of Si", "about": "These values are gathered from the members' own records, and the series may have further members that aren't given here. A pair of members is compared in the methods that have both. The methods disagree on it if two put it in opposite orders, each by more than any stated margin, and it's otherwise too close to tell if one is within that margin. Signs are counted likewise. A percentage is null where the mean size is within the margin. Agreement between methods doesn't show that they're right.", "quantities": [{"quantity": "the mean solution energy of an extra atom that was put into a void, against its element, in eV", "methods_and_checks": ["Plane-wave PAW DFT, on paths that a learned potential proposed, in cells of 100 to 120 atoms that learned potentials quenched. The other methods are single points on them, and PBEsol's and RPBE's are scaled to their own volumes. This missed its check. It rests on three loose measurements of Cu's activation energy, with a mark of 25% on average. The last probably includes the energy of solution, and our mean top over the element is 58% under it. We found no value that we could use for amorphous Ta–N, Ta–Si–N, Ti–Si–N, W–N or a carbide. In 32 scored cases in metallic glasses the same barrier was on average 53% off, and too low in all. So these single hops' barriers and rates shouldn't be taken for those of long-range diffusion. No solution energy was checked. Sites differ, so in nitrides and carbides a case's mean solution energy has a standard error of about 0.24 eV (34% of its typical size), and its mean barrier one of 0.23 eV (18%). In other hosts those are 0.16 eV (26%) and 0.18 eV (16%)."], "members": [{"member": "amorphous TiN", "note": "In 1 of 4 places it took a host atom's site. Its record has doubts on 3 of 4 places.", "r²SCAN": 1.89, "PBEsol": 1.48, "RPBE": 1.94}, {"member": "amorphous Ti₄₂Si₈N₅₀", "note": "5 of 6 places gave a value. Its record has doubts on 1 of 6 places.", "r²SCAN": 0.44, "PBEsol": 0.11, "RPBE": 0.73}, {"member": "amorphous Ti₃₅Si₂₂N₄₃"}]}, {"quantity": "the mean barrier of the lowest single hop that was found from where it came to rest, in eV", "methods_and_checks": ["Plane-wave PAW DFT, on paths that a learned potential proposed, in cells of 100 to 120 atoms that learned potentials quenched. The other methods are single points on them, and PBEsol's and RPBE's are scaled to their own volumes. This missed its check. It rests on three loose measurements of Cu's activation energy, with a mark of 25% on average. The last probably includes the energy of solution, and our mean top over the element is 58% under it. We found no value that we could use for amorphous Ta–N, Ta–Si–N, Ti–Si–N, W–N or a carbide. In 32 scored cases in metallic glasses the same barrier was on average 53% off, and too low in all. So these single hops' barriers and rates shouldn't be taken for those of long-range diffusion. No solution energy was checked. Sites differ, so in nitrides and carbides a case's mean solution energy has a standard error of about 0.24 eV (34% of its typical size), and its mean barrier one of 0.23 eV (18%). In other hosts those are 0.16 eV (26%) and 0.18 eV (16%)."], "members": [{"member": "amorphous TiN", "note": "In 1 of 4 places it took a host atom's site. Its record has doubts on 3 of 4 places.", "r²SCAN": 2.28, "PBEsol": 2.23, "RPBE": 1.99}, {"member": "amorphous Ti₄₂Si₈N₅₀", "note": "5 of 6 places gave a value. Its record has doubts on 1 of 6 places.", "r²SCAN": 2.57, "PBEsol": 2.32, "RPBE": 2.3}, {"member": "amorphous Ti₃₅Si₂₂N₄₃"}]}, {"quantity": "the mean energy at that hop's top, against the guest's element, in eV", "methods_and_checks": ["Plane-wave PAW DFT, on paths that a learned potential proposed, in cells of 100 to 120 atoms that learned potentials quenched. The other methods are single points on them, and PBEsol's and RPBE's are scaled to their own volumes. This missed its check. It rests on three loose measurements of Cu's activation energy, with a mark of 25% on average. The last probably includes the energy of solution, and our mean top over the element is 58% under it. We found no value that we could use for amorphous Ta–N, Ta–Si–N, Ti–Si–N, W–N or a carbide. In 32 scored cases in metallic glasses the same barrier was on average 53% off, and too low in all. So these single hops' barriers and rates shouldn't be taken for those of long-range diffusion. No solution energy was checked. Sites differ, so in nitrides and carbides a case's mean solution energy has a standard error of about 0.24 eV (34% of its typical size), and its mean barrier one of 0.23 eV (18%). In other hosts those are 0.16 eV (26%) and 0.18 eV (16%)."], "members": [{"member": "amorphous TiN", "note": "In 1 of 4 places it took a host atom's site. Its record has doubts on 3 of 4 places.", "r²SCAN": 4.17, "PBEsol": 3.72, "RPBE": 3.93}, {"member": "amorphous Ti₄₂Si₈N₅₀", "note": "5 of 6 places gave a value. Its record has doubts on 1 of 6 places.", "r²SCAN": 3.02, "PBEsol": 2.43, "RPBE": 3.03}, {"member": "amorphous Ti₃₅Si₂₂N₄₃"}]}]}